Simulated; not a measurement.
{"formula": "Lu2WO6", "space_group": "P2/c", "property": "Seebeck coefficient against doping and temperature", "of": {"carriers": "electrons"}, "method": {"name": "Boltzmann equation at a constant relaxation time, on HSE06's bands with spin–orbit coupling, as our own script fitted them to its levels and r²SCAN's", "program": "The DFT code and BoltzTraP2 26.3.1", "known_error": "In our only tests with gaps over 1 eV in r²SCAN, on three oxides and TiCoSb, whose gaps reach 2.2 eV, it fell short of all 14 measured coefficients, typically by a third."}, "notes": ["BoltzTraP2 interpolated the bands from 81 k-points that symmetry leaves distinct, and misses further points near the edges by about 3 meV.", "Each mass is that of one parabolic band with as many electrons and the same conductivity or Seebeck coefficient.", "The values without an axis are for grains of all orientations side by side. In so low a symmetry the axes are the conductivity's principal ones, which are found anew at each doping and temperature.", "While one sign of carrier conducts, the coefficient depends on how the relaxation time changes with energy, and not on its length. The second set of values has scattering in proportion to the density of states, which in doped crystals missed measurements by more, nearly always falling short, and sometimes had the wrong sign.", "Doping only moves the Fermi level in the static crystal's bands, which is crude at 10²¹ per cm³. Phonon drag and polarons are left out, and whether the crystal can be so doped or so heated isn't calculated.", "The remaining notes are on the crystal's structure and ground state.", "In a wide-gap oxide of Ti, V, Nb, Ta, Mo or W, the gap in r²SCAN is typically 0 to 15% below the measured edge of absorption, by our tests.", "With spin–orbit coupling a gap in r²SCAN is usually too narrow, so it needn't be nearer the real one than the gap without."], "caution": "Some of these results are doubtful; see the notes after them.", "structure": {"cell": {"a": 7.536, "b": 5.258, "c": 11.195, "beta": 104.74}, "sites": [["Lu", "2e", 0, 0.1833, 0.25], ["Lu", "2f", 0.5, 0.2395, 0.25], ["Lu", "4g", 0.2963, 0.3167, 0.9213], ["W", "4g", 0.2213, 0.2438, 0.6132], ["O", "4g", 0.012, 0.142, 0.8863], ["O", "4g", 0.1326, 0.3466, 0.4499], ["O", "4g", 0.2105, 0.4827, 0.2291], ["O", "4g", 0.2894, 0.036, 0.7744], ["O", "4g", 0.3476, 0.0332, 0.0696], ["O", "4g", 0.4396, 0.4588, 0.604]], "relaxed_in": "r²SCAN", "starting_structure": "a measured one from the Crystallography Open Database"}, "values": {"net_doping_per_cm3": [1e+18, 1e+19, 1e+20, 1e+21], "seebeck_coefficient_microvolt_per_K": {"300 K": [-701, -503, -306, -125], "600 K": [-778, -579, -381, -187], "900 K": [-810, -611, -413, -215]}, "seebeck_coefficient_with_scattering_by_density_of_states_microvolt_per_K": {"300 K": [-642, -444, -249, -78], "600 K": [-736, -537, -340, -151], "900 K": [-782, -583, -385, -190]}, "seebeck_coefficient_by_axis_microvolt_per_K": {"best conducting": {"300 K": [-695, -497, -301, -130], "600 K": [-786, -588, -390, -198], "900 K": [-818, -619, -421, -223]}, "second": {"300 K": [-682, -484, -286, -94], "600 K": [-753, -555, -357, -163], "900 K": [-796, -598, -400, -205]}, "third": {"300 K": [-752, -554, -354, -151], "600 K": [-788, -590, -391, -189], "900 K": [-806, -608, -409, -207]}}, "conductivity_over_relaxation_time_1e18_per_ohm_m_s": {"300 K": [0.0054, 0.054, 0.53, 4.1], "600 K": [0.0033, 0.033, 0.33, 2.9], "900 K": [0.0024, 0.024, 0.24, 2.2]}, "conductivity_over_relaxation_time_by_axis_1e18_per_ohm_m_s": {"best conducting": {"300 K": [0.0078, 0.078, 0.75, 5.7], "600 K": [0.0049, 0.049, 0.48, 4.3], "900 K": [0.0036, 0.036, 0.36, 3.4]}, "second": {"300 K": [0.0055, 0.055, 0.53, 3.6], "600 K": [0.0028, 0.028, 0.27, 2.2], "900 K": [0.0018, 0.018, 0.18, 1.6]}, "third": {"300 K": [0.0029, 0.029, 0.3, 3.0], "600 K": [0.0023, 0.023, 0.23, 2.1], "900 K": [0.0017, 0.017, 0.17, 1.5]}}, "fermi_level_above_the_conduction_band_bottom_eV": {"300 K": [-0.16, -0.1, -0.04, 0.04], "600 K": [-0.37, -0.25, -0.13, 0.0], "900 K": [-0.61, -0.43, -0.25, -0.06]}, "conductivity_mass_in_electron_masses": {"300 K": [5.2, 5.2, 5.3, 6.9], "600 K": [8.5, 8.5, 8.6, 9.8], "900 K": [12, 12, 12, 13]}, "seebeck_mass_in_electron_masses": {"300 K": [5.0, 5.0, 5.0, 4.7], "600 K": [4.5, 4.5, 4.5, 4.3], "900 K": [3.9, 3.9, 3.8, 3.6]}, "highest_power_factor_over_relaxation_time_1e10_W_per_m_K2_s": {"300 K": 7.2, "600 K": 10, "900 K": 10}, "doping_at_that_power_factor_per_cm3": {"300 K": 5e+20, "600 K": 1e+21, "900 K": 1e+21}, "seebeck_coefficient_at_that_power_factor_microvolt_per_K": {"300 K": -178, "600 K": -187, "900 K": -215}, "gap_of_these_bands_eV": 4.67}, "ground_state": {"method": "r²SCAN", "program": "dft", "energy_above_hull_meV_per_atom": 0, "magnetic_order": "none"}, "notes_on_the_results": {"notes": ["The electrons are so heavy that they may hop rather than move in bands, which the calculation assumes.", "The bands are r²SCAN's, corrected by a fit to HSE06's own levels at 48 k-points. Near the edges the fit misses a point that is left out of it by about 19 meV, on average.", "The bands have a gap of 4.67 eV, against a gap of 3.38 eV in r²SCAN with spin–orbit coupling.", "Within 0.3 eV of their bottom, the conduction bands have minima at Γ (one valley), at the zone-boundary point k = (0.5, 0, 0) (one valley, 0.02 eV higher), at the zone-boundary point k = (0, 0.5, 0) (one valley, 0.08 eV higher), at the zone-boundary point k = (0.5, 0, −0.5) (one valley, 0.08 eV higher) and further off at other points. Here k is in the reciprocal axes of the conventional cell. Near the valence band's top the fit misses one of HSE06's own levels by 56 meV. Valleys with a barrier of under 15 meV between them count as one.", "The highest power factor is sought among the dopings of 10¹⁷ to 10²¹ per cm³ that give the coefficient the carriers' own sign, and leave the Fermi level within 0.5 eV of the gap. At 600 and 900 K it is still rising at one of those limits.", "The remaining notes are on the crystal's structure and ground state.", "Learned potentials relaxed some other structures of this formula and put them higher, and DFT didn't calculate them, so one may still be lower.", "The ground state's band edges weren't searched for again with spin–orbit coupling, so its gap with that may be too wide."]}, "run_times": {"this_property": ["r²SCAN+SOC single point with band energies, 5 runs (36 atoms, 24 k-points): from 28 s (bands at 6 k-points) to 69 s (bands at 30 k-points) on 16 vCPUs (AMD EPYC), summing to 4.7 min.", "Gaussian-process model of a hybrid's correction to the bands, 4 runs: 1 to 3 s each on 4 vCPUs (AMD EPYC), summing to 7 s.", "HSE06+SOC single point with band energies, 7 runs (36 atoms, 12 k-points, bands at 6 k-points, light settings): 7.4 to 9.7 min each on 8 vCPUs (AMD EPYC), summing to 58 min.", "BoltzTraP2, band interpolation and Boltzmann transport (36 atoms, 53 bands, 81 irreducible k-points): 6 s on 4 vCPUs (AMD EPYC).", "BoltzTraP2, band interpolation and search for valleys (36 atoms, 53 bands, 81 irreducible k-points): 2 s on 4 vCPUs (AMD EPYC).", "Together these used 8.9 vCPU-hours."]}}